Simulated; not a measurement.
{"material": "amorphous Ti₀.₈Zr₀.₂O₂ on GaAs", "family": "amorphous insulators on silicon, germanium and other cubic channels", "design": {"channel": "GaAs", "host": "Ti", "guest": "Zr", "share": 0.2, "nitrogen": 0}, "what": "one periodic stack of amorphous Ti₀.₈Zr₀.₂O₂ and GaAs(001), with two interfaces", "formula": "Ga48Ti36Zr9As40O102", "method": "A stack is periodic, with two abrupt interfaces on GaAs(001), and has no native oxide, interlayer, hydrogen or fixed charge. Both of the channel's faces end in Ga. The insulator has just enough extra anions to take the electrons of the faces' cut bonds. The insulator was melted and quenched between the faces by the learned potential PET-MAD, with every mass set to 25 u, under restraints that keep the channel whole, its back bonds free of anions, the anions apart and the film unpolarised. Then r²SCAN relaxed it for up to about eight steps at one k-point, with the channel's inner planes held, and lined up the two sides by the potentials at their atoms. The insulator's edges are medians over 6 cells of the glass alone, which PET-MAD quenched and r²SCAN relaxed. They are from PBE0 with 1/ε∞ of exact exchange, in one snapshot of PET-MAD's zero-point and 300 K vibrations. The channel's edges are HSE06's at r²SCAN's lattice, with the valence edge raised as spin–orbit coupling raises r²SCAN's. The code is our DFT code, but for the channel's lattice and spin–orbit shift and the glass's ε∞, which are VASP's.", "check_against_measurements": {"summary": "This method failed its check, against internal photoemission from one group on 12 channels and photoemission from seven groups on silicon. Between channels, a change in the insulator's conduction edge over the channel's valence edge was 0.68 eV off (root mean square), where 0.5 was allowed and predicting no change gives 0.70. A change of insulator was 0.69 eV off for electrons, against 0.64, and 0.87 for holes, against 0.92. Without silica, both were about twice as far off as predicting no change. Against internal photoemission, the conduction edges of insulators other than silica lay 0.5 eV too low on silicon, on average, and 0.5 eV too high on germanium. Barriers for holes were 0.7 eV too high on average, and Al₂O₃'s and HfO₂'s on silicon 0.9 to 2.3 eV too high. Nine of the alloy channels weren't compared, SiGe among them. The channel's gap, which the barrier for electrons subtracts, is unchecked, as are the density, the permittivity and the bonds.", "properties": {}}, "caveats": ["The potential feels no long-range field, and it sets where the ions near the interface end up, and so the interface's dipole. Melting eight pairs again in r²SCAN moved their mean barriers by up to 0.7 eV, and the standard errors leave that out.", "A stack has a gap if r²SCAN gives it over 0.3 eV at its one k-point. The others are averaged in, and the mean is unsound if they are the majority.", "By our own rule, a cell is partly crystallised if its cations' strongest Bragg peak is over half a perfect crystal's. Glassy ones have 0.15 to 0.4 of it, and some lie between.", "The hybrid's gaps of these glasses can miss those of real films by about 2 eV either way. Silica's is 9.9 eV against a measured 8.9 (Afanas'ev and Stesmans, 2000)."], "this_stack": {"electron_barrier_ev": 0.564, "hole_barrier_ev": 2.985, "r2scan_gap_at_one_k_point_ev": 1.186}, "mean_of_all_stacks": {"electron_barrier_ev": 0.721, "hole_barrier_ev": 2.827, "percent_with_a_gap": 100.0}, "partly_crystallised": false, "strongest_bragg_peak_of_the_cations": 0.294, "mean_atom_of_the_channel_faces": {"bonds_to_insulator_anions": 2.125, "bonds_to_insulator_cations": 0.062, "bonds_along_the_face": 0.0, "share_with_under_four_bonds": 0.062}, "largest_force_left_ev_angstrom": 0.114, "quench_ps": 13.8, "structure_from_learned_potential": {"lattice_angstrom": [[11.336, 0.0, 0.0], [0.0, 11.336, 0.0], [0.0, 0.0, 30.587]], "sites_fractional": [["Ga", 0.9547, 0.9805, 0.4769], ["Ga", 0.2481, 0.2637, 0.467], ["Ga", 0.9846, 0.481, 0.4772], ["Ga", 0.2584, 0.7639, 0.4653], ["Ga", 0.4657, 0.9507, 0.4565], ["Ga", 0.7731, 0.2816, 0.4733], ["Ga", 0.5284, 0.5719, 0.4666], ["Ga", 0.748, 0.7411, 0.4498], ["As", 0.1125, 0.3718, 0.4199], ["As", 0.37, 0.1223, 0.4226], ["As", 0.1153, 0.8821, 0.4229], ["As", 0.3695, 0.6293, 0.4166], ["As", 0.6263, 0.3916, 0.4258], ["As", 0.8726, 0.1304, 0.4233], ["As", 0.624, 0.8778, 0.4113], ["As", 0.8861, 0.6099, 0.4156], ["Ga", 0.9979, 0.2457, 0.3723], ["Ga", 0.2446, 0.9979, 0.3731], ["Ga", 0.0043, 0.7497, 0.3727], ["Ga", 0.2448, 0.4942, 0.3727], ["Ga", 0.5052, 0.2545, 0.3764], ["Ga", 0.7544, 0.011, 0.3711], ["Ga", 0.4945, 0.7473, 0.3685], ["Ga", 0.7489, 0.4965, 0.3719], ["As", 0.125, 0.125, 0.3243], ["As", 0.375, 0.375, 0.3243], ["As", 0.125, 0.625, 0.3243], ["As", 0.375, 0.875, 0.3243], ["As", 0.625, 0.125, 0.3243], ["As", 0.875, 0.375, 0.3243], ["As", 0.625, 0.625, 0.3243], ["As", 0.875, 0.875, 0.3243], ["Ga", 0.0, 0.0, 0.278], ["Ga", 0.25, 0.25, 0.278], ["Ga", 0.0, 0.5, 0.278], ["Ga", 0.25, 0.75, 0.278], ["Ga", 0.5, 0.0, 0.278], ["Ga", 0.75, 0.25, 0.278], ["Ga", 0.5, 0.5, 0.278], ["Ga", 0.75, 0.75, 0.278], ["As", 0.125, 0.375, 0.2316], ["As", 0.375, 0.125, 0.2316], ["As", 0.125, 0.875, 0.2316], ["As", 0.375, 0.625, 0.2316], ["As", 0.625, 0.375, 0.2316], ["As", 0.875, 0.125, 0.2316], ["As", 0.625, 0.875, 0.2316], ["As", 0.875, 0.625, 0.2316], ["Ga", 0.0, 0.25, 0.1853], ["Ga", 0.25, 0.0, 0.1853], ["Ga", 0.0, 0.75, 0.1853], ["Ga", 0.25, 0.5, 0.1853], ["Ga", 0.5, 0.25, 0.1853], ["Ga", 0.75, 0.0, 0.1853], ["Ga", 0.5, 0.75, 0.1853], ["Ga", 0.75, 0.5, 0.1853], ["As", 0.125, 0.125, 0.139], ["As", 0.375, 0.375, 0.139], ["As", 0.125, 0.625, 0.139], ["As", 0.375, 0.875, 0.139], ["As", 0.625, 0.125, 0.139], ["As", 0.875, 0.375, 0.139], ["As", 0.625, 0.625, 0.139], ["As", 0.875, 0.875, 0.139], ["Ga", 0.9977, 0.004, 0.0913], ["Ga", 0.2452, 0.2573, 0.0915], ["Ga", 0.9999, 0.4953, 0.0938], ["Ga", 0.2547, 0.7508, 0.0928], ["Ga", 0.5007, 0.0039, 0.0907], ["Ga", 0.7524, 0.2454, 0.0877], ["Ga", 0.5005, 0.4956, 0.0889], ["Ga", 0.7486, 0.754, 0.0948], ["As", 0.1134, 0.374, 0.0434], ["As", 0.3814, 0.1434, 0.0455], ["As", 0.1325, 0.8805, 0.048], ["As", 0.3794, 0.6316, 0.0439], ["As", 0.6276, 0.3702, 0.0364], ["As", 0.8819, 0.1227, 0.0383], ["As", 0.6345, 0.8769, 0.045], ["As", 0.8773, 0.6289, 0.0528], ["Ga", 0.0247, 0.2318, 0.9852], ["Ga", 0.2464, 0.0248, 0.0049], ["Ga", 0.0114, 0.743, 0.007], ["Ga", 0.2259, 0.5226, 0.0042], ["Ga", 0.5091, 0.2334, 0.9843], ["Ga", 0.7863, 0.9581, 0.9946], ["Ga", 0.5295, 0.7381, 0.9988], ["Ga", 0.7472, 0.53, 0.0021], ["O", 0.302, 0.0316, 0.7688], ["Ti", 0.6372, 0.3086, 0.8885], ["O", 0.9246, 0.2094, 0.7256], ["Ti", 0.9172, 0.7701, 0.5307], ["O", 0.2398, 0.5333, 0.6731], ["O", 0.198, 0.2078, 0.5212], ["O", 0.7771, 0.49, 0.7291], ["O", 0.1455, 0.1247, 0.9747], ["O", 0.4528, 0.5161, 0.6055], ["O", 0.0325, 0.7347, 0.5803], ["O", 0.7435, 0.7227, 0.8877], ["Ti", 0.62, 0.6139, 0.9094], ["Zr", 0.3963, 0.7402, 0.5609], ["O", 0.7494, 0.9963, 0.5914], ["O", 0.4043, 0.3307, 0.6588], ["O", 0.3952, 0.2367, 0.813], ["O", 0.8419, 0.3386, 0.7822], ["O", 0.4983, 0.3254, 0.55], ["O", 0.4366, 0.1895, 0.7205], ["O", 0.2686, 0.392, 0.5739], ["Ti", 0.544, 0.2975, 0.6946], ["Ti", 0.1749, 0.4089, 0.7647], ["Zr", 0.4175, 0.0112, 0.608], ["Ti", 0.4479, 0.9659, 0.9332], ["O", 0.6679, 0.8994, 0.8328], ["O", 0.8995, 0.8259, 0.655], ["O", 0.9903, 0.6989, 0.8846], ["O", 0.8206, 0.5669, 0.6162], ["Ti", 0.3242, 0.4533, 0.6296], ["Ti", 0.7183, 0.0528, 0.6541], ["O", 0.8805, 0.0677, 0.6501], ["O", 0.1388, 0.8488, 0.6408], ["Ti", 0.631, 0.244, 0.5654], ["O", 0.1752, 0.3345, 0.644], ["O", 0.5451, 0.1287, 0.5978], ["O", 0.6483, 0.663, 0.4854], ["Ti", 0.5809, 0.0265, 0.8397], ["Zr", 0.1031, 0.0259, 0.9171], ["Zr", 0.2808, 0.1953, 0.6763], ["Zr", 0.1441, 0.6942, 0.9112], ["O", 0.004, 0.9679, 0.7199], ["O", 0.0433, 0.8849, 0.5216], ["O", 0.291, 0.7321, 0.8784], ["O", 0.5579, 0.0366, 0.7777], ["O", 0.2543, 0.299, 0.8949], ["O", 0.8062, 0.7733, 0.5734], ["O", 0.2877, 0.9048, 0.5723], ["Ti", 0.5033, 0.7708, 0.678], ["Zr", 0.8777, 0.3871, 0.585], ["Ti", 0.1279, 0.8825, 0.5757], ["O", 0.5043, 0.3119, 0.9248], ["O", 0.3577, 0.3776, 0.4814], ["Ti", 0.8333, 0.1029, 0.9015], ["O", 0.4903, 0.8699, 0.7226], ["O", 0.3197, 0.4325, 0.9675], ["O", 0.6167, 0.3666, 0.8299], ["O", 0.3854, 0.7754, 0.6355], ["Ti", 0.8925, 0.3722, 0.7182], ["O", 0.8865, 0.8232, 0.9773], ["O", 0.8985, 0.1964, 0.8546], ["Ti", 0.3923, 0.429, 0.5342], ["Ti", 0.3117, 0.617, 0.7467], ["O", 0.2241, 0.7113, 0.522], ["O", 0.5775, 0.7043, 0.585], ["O", 0.6954, 0.413, 0.5764], ["O", 0.1487, 0.3378, 0.8184], ["O", 0.4586, 0.9889, 0.8738], ["O", 0.0857, 0.858, 0.9328], ["O", 0.1309, 0.4834, 0.5102], ["O", 0.6084, 0.4445, 0.6682], ["O", 0.72, 0.9783, 0.7064], ["Ti", 0.7061, 0.9457, 0.764], ["O", 0.8632, 0.5098, 0.9609], ["Ti", 0.0064, 0.9532, 0.6616], ["O", 0.802, 0.0581, 0.7873], ["O", 0.791, 0.2269, 0.5927], ["O", 0.5692, 0.3837, 0.747], ["O", 0.1267, 0.0971, 0.673], ["O", 0.6177, 0.5894, 0.777], ["Ti", 0.4293, 0.024, 0.7357], ["O", 0.4403, 0.5846, 0.5208], ["O", 0.6614, 0.1451, 0.8703], ["O", 0.6447, 0.6722, 0.6722], ["Ti", 0.1768, 0.2464, 0.5765], ["O", 0.255, 0.7392, 0.7111], ["O", 0.76, 0.9793, 0.9347], ["O", 0.1889, 0.0709, 0.864], ["O", 0.4981, 0.8206, 0.9489], ["O", 0.0392, 0.0038, 0.596], ["O", 0.0537, 0.1239, 0.7899], ["O", 0.3917, 0.841, 0.4898], ["O", 0.5119, 0.9016, 0.5612], ["Ti", 0.3577, 0.4138, 0.9122], ["O", 0.284, 0.1463, 0.6057], ["O", 0.1937, 0.2384, 0.7366], ["O", 0.1999, 0.5154, 0.8966], ["Ti", 0.1244, 0.5932, 0.5504], ["Zr", 0.8828, 0.8226, 0.9091], ["Ti", 0.6966, 0.7079, 0.819], ["Ti", 0.3989, 0.6356, 0.8536], ["O", 0.693, 0.4715, 0.9011], ["O", 0.0466, 0.6316, 0.66], ["O", 0.2492, 0.6311, 0.5956], ["O", 0.7931, 0.5749, 0.8222], ["O", 0.8463, 0.8459, 0.4829], ["O", 0.9369, 0.9752, 0.8808], ["O", 0.9522, 0.125, 0.9402], ["O", 0.656, 0.1961, 0.6764], ["Zr", 0.6352, 0.5509, 0.613], ["Ti", 0.6534, 0.8613, 0.5875], ["O", 0.2925, 0.974, 0.9489], ["O", 0.5557, 0.6824, 0.8528], ["O", 0.9636, 0.6222, 0.5155], ["O", 0.6784, 0.2027, 0.5129], ["O", 0.0265, 0.3391, 0.9361], ["Zr", 0.2291, 0.1569, 0.8113], ["Ti", 0.8776, 0.4092, 0.9172], ["O", 0.7446, 0.7891, 0.7701], ["O", 0.3734, 0.6726, 0.7952], ["O", 0.0392, 0.4862, 0.5943], ["O", 0.9173, 0.3831, 0.6563], ["O", 0.7739, 0.2727, 0.9217], ["O", 0.0099, 0.2435, 0.5817], ["Ti", 0.2152, 0.7085, 0.6561], ["Ti", 0.9007, 0.1016, 0.5808], ["Ti", 0.6137, 0.5556, 0.7151], ["O", 0.3936, 0.4649, 0.844], ["O", 0.8792, 0.3791, 0.5076], ["Ti", 0.115, 0.3864, 0.882], ["O", 0.0422, 0.4263, 0.7219], ["Ti", 0.0572, 0.1205, 0.7272], ["O", 0.5894, 0.9075, 0.6413], ["Ti", 0.4544, 0.3739, 0.7988], ["Ti", 0.9216, 0.694, 0.6254], ["O", 0.4615, 0.5663, 0.9116], ["O", 0.4599, 0.6231, 0.71], ["Ti", 0.8968, 0.1821, 0.7975], ["O", 0.9066, 0.0732, 0.5247], ["Ti", 0.0703, 0.4613, 0.6561], ["O", 0.339, 0.4351, 0.7568], ["O", 0.1673, 0.5644, 0.7698], ["O", 0.3745, 0.03, 0.6725], ["Ti", 0.7263, 0.4599, 0.7915], ["O", 0.1255, 0.641, 0.9771], ["O", 0.9642, 0.4476, 0.8703], ["O", 0.639, 0.6313, 0.9723], ["O", 0.5249, 0.0833, 0.9625]]}, "structure_after_r2scan": {"lattice_angstrom": [[11.336, 0.0, 0.0], [0.0, 11.336, 0.0], [0.0, 0.0, 30.587]], "sites_fractional": [["Ga", 0.9548, 0.9774, 0.4757], ["Ga", 0.2454, 0.259, 0.4659], ["Ga", 0.9818, 0.4776, 0.4757], ["Ga", 0.2568, 0.7608, 0.4622], ["Ga", 0.4658, 0.9481, 0.4581], ["Ga", 0.7722, 0.2777, 0.4726], ["Ga", 0.5286, 0.5683, 0.4654], ["Ga", 0.7452, 0.7388, 0.4491], ["As", 0.111, 0.3693, 0.4192], ["As", 0.3703, 0.1189, 0.4231], ["As", 0.1139, 0.8819, 0.4222], ["As", 0.3696, 0.6259, 0.4155], ["As", 0.6258, 0.3893, 0.426], ["As", 0.872, 0.1289, 0.423], ["As", 0.6221, 0.8777, 0.4117], ["As", 0.8844, 0.609, 0.4153], ["Ga", 0.9963, 0.2443, 0.3716], ["Ga", 0.2446, 0.9973, 0.3728], ["Ga", 0.0026, 0.7486, 0.3723], ["Ga", 0.2433, 0.4925, 0.3722], ["Ga", 0.5046, 0.253, 0.3764], ["Ga", 0.7535, 0.0101, 0.371], ["Ga", 0.4938, 0.7466, 0.3685], ["Ga", 0.7475, 0.4951, 0.3716], ["As", 0.125, 0.125, 0.3243], ["As", 0.375, 0.375, 0.3243], ["As", 0.125, 0.625, 0.3243], ["As", 0.375, 0.875, 0.3243], ["As", 0.625, 0.125, 0.3243], ["As", 0.875, 0.375, 0.3243], ["As", 0.625, 0.625, 0.3243], ["As", 0.875, 0.875, 0.3243], ["Ga", 0.0, 0.0, 0.278], ["Ga", 0.25, 0.25, 0.278], ["Ga", 0.0, 0.5, 0.278], ["Ga", 0.25, 0.75, 0.278], ["Ga", 0.5, 0.0, 0.278], ["Ga", 0.75, 0.25, 0.278], ["Ga", 0.5, 0.5, 0.278], ["Ga", 0.75, 0.75, 0.278], ["As", 0.125, 0.375, 0.2316], ["As", 0.375, 0.125, 0.2316], ["As", 0.125, 0.875, 0.2316], ["As", 0.375, 0.625, 0.2316], ["As", 0.625, 0.375, 0.2316], ["As", 0.875, 0.125, 0.2316], ["As", 0.625, 0.875, 0.2316], ["As", 0.875, 0.625, 0.2316], ["Ga", 0.0, 0.25, 0.1853], ["Ga", 0.25, 0.0, 0.1853], ["Ga", 0.0, 0.75, 0.1853], ["Ga", 0.25, 0.5, 0.1853], ["Ga", 0.5, 0.25, 0.1853], ["Ga", 0.75, 0.0, 0.1853], ["Ga", 0.5, 0.75, 0.1853], ["Ga", 0.75, 0.5, 0.1853], ["As", 0.125, 0.125, 0.139], ["As", 0.375, 0.375, 0.139], ["As", 0.125, 0.625, 0.139], ["As", 0.375, 0.875, 0.139], ["As", 0.625, 0.125, 0.139], ["As", 0.875, 0.375, 0.139], ["As", 0.625, 0.625, 0.139], ["As", 0.875, 0.875, 0.139], ["Ga", 0.9985, 0.0029, 0.0913], ["Ga", 0.2461, 0.2564, 0.0915], ["Ga", 0.0009, 0.494, 0.0938], ["Ga", 0.2551, 0.7499, 0.0928], ["Ga", 0.5021, 0.0022, 0.0909], ["Ga", 0.7516, 0.2455, 0.0877], ["Ga", 0.5012, 0.4944, 0.089], ["Ga", 0.7493, 0.753, 0.0946], ["As", 0.1128, 0.371, 0.0431], ["As", 0.3828, 0.1406, 0.0453], ["As", 0.1325, 0.8787, 0.0475], ["As", 0.3794, 0.6296, 0.0438], ["As", 0.6267, 0.3688, 0.0358], ["As", 0.8802, 0.12, 0.038], ["As", 0.6337, 0.8742, 0.0444], ["As", 0.8782, 0.6273, 0.0525], ["Ga", 0.0229, 0.2275, 0.9856], ["Ga", 0.2469, 0.0225, 0.005], ["Ga", 0.0117, 0.7409, 0.0066], ["Ga", 0.2259, 0.5201, 0.0048], ["Ga", 0.5082, 0.2282, 0.9841], ["Ga", 0.7857, 0.954, 0.9944], ["Ga", 0.5287, 0.7346, 0.9984], ["Ga", 0.7483, 0.528, 0.002], ["O", 0.3017, 0.0259, 0.7678], ["Ti", 0.6368, 0.3026, 0.8879], ["O", 0.9242, 0.2034, 0.7238], ["Ti", 0.9138, 0.7664, 0.5294], ["O", 0.2391, 0.5275, 0.6685], ["O", 0.1941, 0.2027, 0.5202], ["O", 0.7758, 0.483, 0.7281], ["O", 0.1452, 0.1222, 0.975], ["O", 0.4524, 0.5007, 0.6029], ["O", 0.0291, 0.7299, 0.5793], ["O", 0.7442, 0.7163, 0.887], ["Ti", 0.6213, 0.6085, 0.909], ["Zr", 0.3916, 0.7371, 0.5569], ["O", 0.7455, 0.99, 0.5915], ["O", 0.4047, 0.3188, 0.6582], ["O", 0.3952, 0.231, 0.8127], ["O", 0.8411, 0.3317, 0.781], ["O", 0.4995, 0.3184, 0.5441], ["O", 0.437, 0.1823, 0.7207], ["O", 0.2694, 0.382, 0.5724], ["Ti", 0.5435, 0.29, 0.6944], ["Ti", 0.1739, 0.4014, 0.7637], ["Zr", 0.4149, 0.0052, 0.6069], ["Ti", 0.4451, 0.962, 0.9325], ["O", 0.6681, 0.8949, 0.8331], ["O", 0.8958, 0.819, 0.6537], ["O", 0.99, 0.6924, 0.8848], ["O", 0.8181, 0.5606, 0.6135], ["Ti", 0.325, 0.4382, 0.6281], ["Ti", 0.7164, 0.0442, 0.6536], ["O", 0.8784, 0.0605, 0.6498], ["O", 0.1356, 0.8413, 0.6404], ["Ti", 0.6285, 0.2373, 0.5634], ["O", 0.1761, 0.3256, 0.643], ["O", 0.5403, 0.1232, 0.5958], ["O", 0.6471, 0.6599, 0.4851], ["Ti", 0.5792, 0.0206, 0.8394], ["Zr", 0.1051, 0.0218, 0.9179], ["Zr", 0.2787, 0.1862, 0.6761], ["Zr", 0.1441, 0.6883, 0.9112], ["O", 0.9996, 0.9602, 0.7194], ["O", 0.0413, 0.8804, 0.5214], ["O", 0.292, 0.7263, 0.8783], ["O", 0.5583, 0.0277, 0.777], ["O", 0.2535, 0.2944, 0.8945], ["O", 0.8013, 0.7682, 0.5718], ["O", 0.2839, 0.8991, 0.571], ["Ti", 0.5019, 0.7645, 0.6766], ["Zr", 0.8754, 0.3816, 0.5821], ["Ti", 0.124, 0.8778, 0.575], ["O", 0.5045, 0.3065, 0.9243], ["O", 0.3491, 0.3781, 0.4801], ["Ti", 0.8342, 0.095, 0.9011], ["O", 0.4861, 0.8612, 0.7216], ["O", 0.3173, 0.4302, 0.9669], ["O", 0.6155, 0.3624, 0.8293], ["O", 0.3812, 0.7708, 0.6355], ["Ti", 0.8928, 0.3663, 0.7164], ["O", 0.885, 0.8192, 0.9766], ["O", 0.8999, 0.191, 0.854], ["Ti", 0.3916, 0.4248, 0.5325], ["Ti", 0.3106, 0.6099, 0.7465], ["O", 0.2188, 0.705, 0.5179], ["O", 0.5714, 0.6983, 0.5856], ["O", 0.6915, 0.4056, 0.5754], ["O", 0.1475, 0.3308, 0.8173], ["O", 0.456, 0.984, 0.8728], ["O", 0.0834, 0.8532, 0.9323], ["O", 0.1254, 0.4769, 0.5098], ["O", 0.6052, 0.4379, 0.6675], ["O", 0.7151, 0.97, 0.7061], ["Ti", 0.7078, 0.9399, 0.7642], ["O", 0.8632, 0.5068, 0.9602], ["Ti", 0.0031, 0.9451, 0.661], ["O", 0.8024, 0.0536, 0.7864], ["O", 0.789, 0.2219, 0.5912], ["O", 0.5689, 0.3772, 0.7466], ["O", 0.1262, 0.0874, 0.673], ["O", 0.6173, 0.584, 0.7761], ["Ti", 0.4297, 0.0171, 0.7352], ["O", 0.4388, 0.5812, 0.5197], ["O", 0.6602, 0.1404, 0.8689], ["O", 0.644, 0.6651, 0.6719], ["Ti", 0.1742, 0.2382, 0.5757], ["O", 0.2528, 0.7289, 0.7099], ["O", 0.7588, 0.9766, 0.9344], ["O", 0.1863, 0.068, 0.8635], ["O", 0.4937, 0.8172, 0.9487], ["O", 0.0367, 0.9988, 0.5961], ["O", 0.0533, 0.1171, 0.7889], ["O", 0.3895, 0.8345, 0.4893], ["O", 0.5093, 0.8963, 0.5598], ["Ti", 0.3572, 0.4092, 0.9123], ["O", 0.281, 0.1377, 0.6049], ["O", 0.193, 0.2318, 0.7359], ["O", 0.1978, 0.5103, 0.8958], ["Ti", 0.1221, 0.5921, 0.5477], ["Zr", 0.8842, 0.8171, 0.9089], ["Ti", 0.6975, 0.7009, 0.8187], ["Ti", 0.3994, 0.6301, 0.8536], ["O", 0.6931, 0.4665, 0.9005], ["O", 0.0434, 0.6233, 0.6586], ["O", 0.2498, 0.6336, 0.5918], ["O", 0.793, 0.5676, 0.821], ["O", 0.8459, 0.8436, 0.4818], ["O", 0.9345, 0.9692, 0.8797], ["O", 0.9541, 0.119, 0.9393], ["O", 0.6541, 0.1883, 0.6751], ["Zr", 0.6324, 0.5429, 0.6118], ["Ti", 0.6501, 0.8538, 0.5861], ["O", 0.2891, 0.9718, 0.9481], ["O", 0.556, 0.6768, 0.8524], ["O", 0.9621, 0.6188, 0.5146], ["O", 0.6808, 0.1938, 0.5118], ["O", 0.0258, 0.3344, 0.9358], ["Zr", 0.2286, 0.1508, 0.8107], ["Ti", 0.8772, 0.4046, 0.9169], ["O", 0.7472, 0.7834, 0.7706], ["O", 0.3728, 0.6664, 0.7946], ["O", 0.0388, 0.4793, 0.5933], ["O", 0.9153, 0.3786, 0.6553], ["O", 0.7739, 0.2679, 0.9206], ["O", 0.0072, 0.2374, 0.5811], ["Ti", 0.2193, 0.7038, 0.6538], ["Ti", 0.8983, 0.0969, 0.5803], ["Ti", 0.6121, 0.5495, 0.7142], ["O", 0.3913, 0.4596, 0.8429], ["O", 0.8769, 0.376, 0.5079], ["Ti", 0.1137, 0.38, 0.8821], ["O", 0.0423, 0.4202, 0.7203], ["Ti", 0.0542, 0.1123, 0.7265], ["O", 0.586, 0.8999, 0.6401], ["Ti", 0.454, 0.3684, 0.7985], ["Ti", 0.9208, 0.6862, 0.6246], ["O", 0.461, 0.5595, 0.9104], ["O", 0.4586, 0.616, 0.7086], ["Ti", 0.8974, 0.178, 0.7973], ["O", 0.9048, 0.0671, 0.5246], ["Ti", 0.0694, 0.4553, 0.6535], ["O", 0.3378, 0.4285, 0.7553], ["O", 0.1663, 0.5571, 0.769], ["O", 0.3747, 0.0248, 0.6718], ["Ti", 0.7255, 0.4534, 0.7899], ["O", 0.1263, 0.6384, 0.9768], ["O", 0.9634, 0.4401, 0.8694], ["O", 0.639, 0.6282, 0.9714], ["O", 0.5227, 0.0788, 0.9609]]}, "definitions": "The barrier for holes is the channel's valence edge less the insulator's, and that for electrons is the insulator's conduction edge less the channel's. By our own rule, the glass's valence edge passes over one filled level for every 20 anions, which in oxides usually puts it 0.2 to 0.7 eV under the highest, and with nitrogen can put it further. Its conduction edge passes over up to as many empty levels that are spread over fewer than ten atoms.", "run_times": ["r²SCAN and HSE06 on the channel's crystal in our DFT code (8 atoms): 46 s on 16 vCPUs (Intel Xeon).", "melt, quench and vibrations of the glass with PET-MAD, 6 runs (105 atoms): 916 to 2,461 s each on 4 vCPUs (AMD EPYC, Intel Xeon).", "r²SCAN relaxation of the glass in our DFT code, 6 runs (105 atoms): 199 to 940 s each on 16 vCPUs (AMD EPYC, Intel Xeon).", "levels of the glass in our DFT code, once with HSE06 and twice with dielectric-dependent PBE0, 6 runs (105 atoms): 274 to 733 s each on 16 vCPUs (AMD EPYC, Intel Xeon).", "melt and quench of the insulator on the channel with PET-MAD, 10 runs (235 atoms): 598 to 2,184 s each on 16 vCPUs (AMD EPYC, Intel Xeon).", "r²SCAN relaxation of the stack in our DFT code, 10 runs (235 atoms): 234 to 492 s each on 16 vCPUs (AMD EPYC, Intel Xeon)."]}